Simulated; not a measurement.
{"step": "ScCp2Cl* → ScCp2* + Cl*", "covered_by": "CH3*, 14 in the cell, or 6.9 a nm²", "abbreviations": {"Cp": "cyclopentadienyl, C5H5"}, "face": "Al₃Sc(111)", "about": "Part of a network of reactions for the thermal atomic layer deposition of Al3Sc on itself. The slab was cut from the crystal at rev-vdW-DF2's lattice (a = 4.094 Å), and is 7.3 Å thick, with its lowest 50% of atoms held and Al and Sc outermost. In rev-vdW-DF2 it had the lowest surface energy of 9 endings of 5 low-index faces that aren't polar, each in its smallest cell, at chemical potentials midway between those of the film's equilibria with its two neighbouring solids. In rev-vdW-DF2's tests of this slab with Cl, CO and an adatom, a finer k-mesh than the energies' moved an energy of adsorption by up to 0.03 eV (2.3%), a wider cell (where the site was the same) by 0.04 eV (2.8%), and more held layers by 0.11 eV (7.6%), where the percentages are of those energies' mean size.", "method": "Plane-wave PAW DFT in our DFT code. rev-vdW-DF2 made the structures and vibrations, from starts that learned potentials proposed, and r²SCAN+rVV10, optB88-vdW and RPBE are single points on those structures. optB88-vdW is close kin to rev-vdW-DF2, so their agreement shows little. RPBE has no dispersion, so it binds large fragments too weakly, to the slab and to each other. A star marks what is adsorbed. Energies are electronic, with no zero-point energy unless they say so. PET-MAD ran with D3 dispersion. The slab is Al84Sc28, with its lowest 56 atoms held, in a cell of 2.03 nm² by 27.5 Å, with a dipole correction. Its k-mesh is 2×2 shifted for structures and 2×2 shifted for energies, which are extrapolated from a Gaussian smearing of 0.2 eV. Each energy had a search for lower electronic states. rev-vdW-DF2's also tested for a magnet, and the other methods have spin only where it found one. In a bond or a structure the slab's atoms are marked (s) and the layer's (l), and z is from the slab's highest atom under the layer alone. Atoms count as bonded within 1.22 times the sum of their covalent radii plus 0.1 Å, and hollows of different stacking aren't told apart. Wavenumbers are with the slab held still, so by the reduced mass the stretch of a bond to one of its atoms is too low, by up to about half where that atom is much the lighter. The layer is held still too, so the stretch of a heavy atom's bond to one of its light atoms can be several times too low. The layer's copies are spectators, and whatever the equation names is added to them. Every structure has that same count, which stay whole on the slab but are arranged anew, and its energy is taken against the layer alone, as its own search arranged it, which needn't be the lowest way. What is added can squeeze the spectators into the rest of a small cell, which can cost more than on a wide face at this coverage. Only a metal atom that is added, bare or in a complex, may bond to spectators, and not if one of its ligands is their like. Any other bond to one counts as another species, and so as another step. Whether such a layer would form, or last at a process's temperature, isn't tested here. Each reactant and product is at its lowest found, in a cell of its own with the whole layer. But ScCp2Cl* was sought by landing the free molecule, so a lower form may lie behind a barrier. A path may pass through such a form, and the values still count from the given one.", "the_layer_alone_in_rev-vdW-DF2": {"copies_by_their_bonds": {"C to 1 Al and 1 Sc": 14}}, "search": "The learned potential PET-MAD began 18 scans and 40 guesses with the bonds half made, tried tops in 64 further arrangements of the spectators, and refined the lowest. DFT tried 3 of its lowest paths, and a lower one may exist. Moves between sites, of the spectators too, are taken to be faster than the step.", "known_errors": ["Against 15 barriers of small molecules on Ru, Rh, Ir and NiAl, derived from measurements (three are those of functionals that match molecular beams, one of them RPBE), the mean absolute error was 0.41 eV (46% of the mean size) in rev-vdW-DF2, 0.50 (55%) in r²SCAN+rVV10, 0.35 (39%) in optB88-vdW and 0.16 (18%) in RPBE. On average rev-vdW-DF2 put the 7 from the gas 0.56 eV (77%) too low, the 5 splittings on the surface 0.29 eV (31%) too low and the 3 recombinations 0.28 eV (22%) too high. In rev-vdW-DF2, 29 differences between them of over 0.2 eV (0.87 on average) were 58% off, and 86% had the right sign. So rev-vdW-DF2 missed our pass mark (0.2 eV and 25%, with differences under 50% off and 85% right in sign). RPBE met it. Trends between faces are barely tested. No measured case had a halogen, a precursor or a large ligand, or was on Mo or a silicide.", "In all 26 whole reactions that were checked against tabulated enthalpies (of metal halides, carbonyls and RuO₄), all four methods put the way from the gaseous precursor to the film too far uphill, by a mean 1.6 to 1.9 eV a molecule (47% to 57% of the mean size). Their spread doesn't show this error, and how it's shared among the steps is unknown.", "That check is of clean faces. Among spectators only two values were checked, water's binding among O on Ru and CO's barrier to burning among O on Rh (with 0.44 of a layer, against the measured 0.5), and the mean absolute error was 0.18 eV (20% of the mean size) in rev-vdW-DF2, 0.33 (37%) in r²SCAN+rVV10, 0.18 (21%) in optB88-vdW and 0.27 (30%) in RPBE. These are too few for a pass.", "A lower arrangement may exist. A fragment that is no step's reactant has seldom had such a start.", "Of 161 random states and tops on covered faces, a search twice as long from another seed found one lower by over 0.1 eV for 29 (18%), by 1.12 eV at most, and only a higher one for 25. It found one for 1 of the 2 that had none.", "In 14 random cases with no spin in the narrower cells, VASP's r²SCAN+rVV10 gave the saddles' heights over their two ends within 0.008 eV of this program's on average (1.0% of their mean size), and 0.04 eV at worst."], "outcome": "The top is a saddle that was converged on DFT's forces, with a negative curvature along its mode. DFT relaxations from its two sides gave the structures before and after it. Those could stop at 0.05 eV/Å, so either may be a shelf and no true minimum.", "top_above_the_reactants_eV": {"covered": {"rev-vdW-DF2": 1.05, "r²SCAN+rVV10": 1.16, "optB88-vdW": 1.09, "RPBE": 1.28, "range": "0.23 eV, 20% of their mean size (0.11 eV without RPBE)"}, "clean": {"rev-vdW-DF2": 0.23, "r²SCAN+rVV10": 0.25, "optB88-vdW": 0.29, "RPBE": 0.49}}, "top_above_the_free_molecule_eV": {"covered": {"rev-vdW-DF2": 0.28, "r²SCAN+rVV10": 0.32, "optB88-vdW": 0.09, "RPBE": 1.8, "range": "1.71 eV, 275% of their mean size (0.23 eV without RPBE)", "signs": "agree"}, "clean": {"rev-vdW-DF2": -1.17, "r²SCAN+rVV10": -1.16, "optB88-vdW": -1.22, "RPBE": 0.32}}, "rise_of_the_top_from_the_clean_face_eV": {"rev-vdW-DF2": 1.44, "r²SCAN+rVV10": 1.48, "optB88-vdW": 1.31, "RPBE": 1.48, "range": "0.17 eV, 12% of their mean size (0.17 eV without RPBE)", "signs": "agree"}, "rates": {"about": "By transition-state theory, at kT/h over the highest in free energy of the top and the two sides, with no tunnelling, diffusion or count of equivalent paths. Where two fragments meet, a constant is per site, and is to be multiplied by both coverages. The adsorbate's atoms vibrate harmonically on a rigid slab, with imaginary modes and those under 50 cm⁻¹ raised to that, which understates the entropy of what is loosely bound. They leave out the layer's own vibrations and the entropy of its arrangements. The products apart have no energy here, so no rise to them is counted.", "°C": [200, 300, 400], "forward": {"rev-vdW-DF2_zero_point_change_to_the_top_eV": -0.01, "rev-vdW-DF2_prefactor_over_the_top_at_300_°C_per_s": "2.1e+12", "log10_rate_constant_per_s": {"rev-vdW-DF2": [1.2, 3.2, 4.5], "r²SCAN+rVV10": [0.1, 2.2, 3.7], "optB88-vdW": [0.8, 2.8, 4.3], "RPBE": [-1.2, 1.2, 2.9], "range": [2.4, 2.0, 1.6], "range_without_RPBE": [1.1, 1.0, 0.8]}}, "from_the_gas": {"about": "Of an ideal gas that is trapped at every collision, and then either leaves or takes this step, on 15 sites a nm². It assumes a free way to where the path begins, which may be a ready hole in the layer, so the real chance may be orders of magnitude lower.", "collisions_per_site_and_s_at_10_Pa": [5600.0, 5100.0, 4700.0], "log10_chance_per_collision_if_the_way_in_is_free": {"rev-vdW-DF2": [-9.2, -8.4, -7.9], "r²SCAN+rVV10": [-9.6, -8.8, -8.2], "optB88-vdW": [-7.1, -6.8, -6.5], "RPBE": [-25.4, -21.9, -19.3], "range": [18.3, 15.1, 12.8], "range_without_RPBE": [2.5, 2.0, 1.7]}}}, "in_rev-vdW-DF2": {"apart": {"ScCp2Cl*": "it lies clear of the slab"}, "along_the_path": {"before": {"eV_against_the_top_on_the_structures_mesh": -1.03, "parting_Sc1–Cl22_Å": 2.42, "bonded": "it lies clear of the slab"}, "top": {"eV_against_the_top_on_the_structures_mesh": 0.0, "parting_Sc1–Cl22_Å": 3.78, "bonded": "no bond to the slab; Sc to a spectator's C"}, "after": {"eV_against_the_top_on_the_structures_mesh": -0.31, "parting_Sc1–Cl22_Å": 5.49, "bonded": "Cl to 1 Al and 1 Sc; Sc to a spectator's C"}}, "at_the_top": {"bonds_to_the_slab_Å": "none, and the nearest contact is 2.85 Å", "own_bonds_Å": {"Sc1–C2": 2.46, "Sc1–C4": 2.47, "C2–C4": 1.42, "Sc1–C6": 2.46, "C4–C6": 1.42, "Sc1–C8": 2.47, "C6–C8": 1.42, "Sc1–C10": 2.45, "C2–C10": 1.42, "C8–C10": 1.42, "Sc1–C12": 2.48, "Sc1–C14": 2.47, "C12–C14": 1.42, "Sc1–C16": 2.47, "C14–C16": 1.42, "Sc1–C18": 2.45, "C16–C18": 1.42, "Sc1–C20": 2.46, "C12–C20": 1.42, "C18–C20": 1.42}, "bader_charge_e": -0.21, "bader_charges_e": {"Sc1": 1.66, "C2": -0.15, "C4": -0.16, "C6": -0.17, "C8": -0.13, "C10": -0.17, "C12": -0.15, "C14": -0.17, "C16": -0.13, "C18": -0.16, "C20": -0.16, "Cl22": -0.75}, "work_function_eV": {"the_layer_alone": 3.52, "with_it": 3.22}, "moment_of_the_cell_μB": 0.21, "wavenumbers_cm-1": "81i 31 41 55 72 85 87 99 107 130 141 178 239 247 254 291 334 396 596 602 603 607 766 774 775 780 785 800 830 832 833 835 873 878 882 888 1005 1007 1011 1015 1052 1054 1056 1061 1123 1124 1248 1252 1354 1358 1359 1361 1424 1425 1427 1430 3080 3097 3119 3125 3126 3129 3141 3152 3160 3163", "to_the_nearest_spectators_Å": ["Sc1–C(l) 2.60", "H13–H(l) 2.37", "Cl22–H(l) 2.42", "Cl22–H(l) 2.48"], "structure_Å": "Sc1 0.00 0.00 4.63; C2 -1.29 -2.08 4.87; H3 -2.19 -2.21 4.27; C4 0.03 -2.47 4.52; H5 0.33 -2.97 3.60; C6 0.90 -2.09 5.58; H7 1.97 -2.25 5.61; C8 0.11 -1.49 6.59; H9 0.47 -1.12 7.55; C10 -1.24 -1.47 6.15; H11 -2.09 -1.07 6.71; C12 1.17 2.13 4.17; H13 1.44 2.38 3.14; C14 1.99 1.40 5.06; H15 2.99 1.01 4.85; C16 1.29 1.29 6.29; H17 1.67 0.81 7.19; C18 0.03 1.93 6.15; H19 -0.73 2.01 6.91; C20 -0.04 2.45 4.83; H21 -0.88 3.00 4.41; Cl22 -3.22 0.49 2.70; C(l) 0.03 -0.08 2.03; H(l) 1.28 4.49 2.08; H(l) -2.56 -1.78 2.21; H(l) -1.88 2.53 2.26"}}, "notes": ["ScCp2Cl* is bound differently on the clean face (Cl to 1 Sc), so the two faces' values are of unlike states.", "In RPBE the reactant lies above the free molecule at this structure, so barriers and rates from that state mean little there."], "run_times": ["a search for a fragment's layers with the learned potential PET-MAD (224 atoms): 5,656 s on 16 vCPUs (AMD EPYC).", "anneals by molecular dynamics, and relaxations with a learned potential, and not DFT (168 atoms): 98 s on one shared H100.", "relaxations with a learned potential, and not DFT (168 atoms): 2 s on one shared H100.", "rev-vdW-DF2 relaxation of a slab in our DFT code, 4 runs (168 atoms): 112 to 156 s each on 16 vCPUs (AMD EPYC, Intel Xeon).", "rev-vdW-DF2 single point on a slab in our DFT code, with a search for lower electronic states, 4 runs (168 to 190 atoms): 73 to 343 s each on 16 vCPUs (AMD EPYC, Intel Xeon).", "a search for a fragment's poses with the learned potential PET-MAD (134 atoms): 1,449 s on 16 vCPUs (Intel Xeon).", "a search for a step's saddles with the learned potential PET-MAD, 2 runs (134 to 190 atoms): 1,170 to 5,120 s each on 16 vCPUs (Intel Xeon).", "a search for a fragment's poses among spectators with the learned potential PET-MAD (190 atoms): 894 s on 16 vCPUs (AMD EPYC).", "rev-vdW-DF2 search for a saddle and its ends in our DFT code, with the learned potential PET-MAD choosing the steps (190 atoms): 3,269 s on 16 vCPUs (AMD EPYC).", "r²SCAN+rVV10 single point on a slab in our DFT code, with a search for lower electronic states, 2 runs (168 to 190 atoms): 262 to 270 s each on 16 vCPUs (AMD EPYC, Intel Xeon).", "optB88-vdW single point on a slab in our DFT code, with a search for lower electronic states, 2 runs (168 to 190 atoms): 111 to 253 s each on 16 vCPUs (AMD EPYC, Intel Xeon).", "RPBE single point on a slab in our DFT code, with a search for lower electronic states, 2 runs (168 to 190 atoms): 51 to 226 s each on 16 vCPUs (AMD EPYC, Intel Xeon).", "rev-vdW-DF2 force constants of an adsorbate by finite differences in our DFT code, 4 runs (190 atoms): 1,317 to 3,390 s each on 16 vCPUs (AMD EPYC, Intel Xeon)."]}